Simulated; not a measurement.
{"formula": "Ge", "space_group": "P6_3/mmc", "property": "Seebeck coefficient against doping and temperature", "of": {"carriers": "holes"}, "method": {"name": "Boltzmann equation at a constant relaxation time, on HSE06's bands with spin–orbit coupling", "program": "The DFT code and BoltzTraP2 26.3.1", "known_error": "In our tests on five undoped semimetals at 300 K, it had the wrong sign in two, and missed the measured coefficients by 8 to 79 μV/K, while it gave another, Fe₂VAl, a false gap of about 1 eV. In later tests with the DFT code on ScAs and WSi₂, whose bands overlap by over 1 eV, it had the right signs, and missed their small coefficients by up to 7 μV/K. In our tests on 16 doped crystals with gaps under 1 eV in r²SCAN, it missed 66 measured coefficients by 20 μV/K in the median, and nine in ten by under 70. Our tests had bands that were fitted to HSE06's levels at fewer k-points."}, "notes": ["The undoped values hang on the gap, and the coefficient above all on the assumption that electrons and holes have the same relaxation time. At 300 K they hold only for a perfect crystal, since a real one's defects can outnumber so few carriers.", "Each mass is that of one parabolic band with as many holes and the same conductivity or Seebeck coefficient. Those are of the holes alone, and count the undoped crystal's own among them.", "The values without an axis are for grains of all orientations side by side.", "While one sign of carrier conducts, the coefficient depends on how the relaxation time changes with energy, and not on its length. The second set of values has scattering in proportion to the density of states, which in doped crystals missed measurements by more, nearly always falling short, and sometimes had the wrong sign.", "Doping only moves the Fermi level in the static crystal's bands, which is crude at 10²¹ per cm³. Phonon drag and polarons are left out, and whether the crystal can be so doped or so heated isn't calculated."], "caution": "Some of these results are doubtful; see the notes after them.", "values": {"net_doping_per_cm3": [1e+18, 1e+19, 1e+20, 1e+21], "seebeck_coefficient_microvolt_per_K": {"300 K": [279, 139, 66, null], "600 K": [142, 248, 121, null], "900 K": [-145, 181, 165, null]}, "seebeck_coefficient_with_scattering_by_density_of_states_microvolt_per_K": {"300 K": [183, 43, 34, null], "600 K": [17, 129, 60, null], "900 K": [-142, 54, 85, null]}, "seebeck_coefficient_by_axis_microvolt_per_K": {"a": {"300 K": [269, 129, 65, null], "600 K": [109, 238, 118, null], "900 K": [-147, 167, 162, null]}, "c": {"300 K": [344, 184, 68, null], "600 K": [312, 285, 127, null], "900 K": [null, 226, 176, null]}}, "conductivity_over_relaxation_time_1e18_per_ohm_m_s": {"300 K": [0.13, 0.92, 6.8, null], "600 K": [0.14, 0.8, 6.7, null], "900 K": [0.73, 0.93, 6.6, null]}, "conductivity_over_relaxation_time_by_axis_1e18_per_ohm_m_s": {"a": {"300 K": [0.17, 1.1, 7.5, null], "600 K": [0.18, 0.93, 7.4, null], "900 K": [0.89, 1.1, 7.2, null]}, "c": {"300 K": [0.049, 0.5, 5.4, null], "600 K": [0.07, 0.52, 5.3, null], "900 K": [0.42, 0.64, 5.3, null]}}, "undoped_seebeck_coefficient_microvolt_per_K": {"300 K": -197, "600 K": -194, "900 K": -193}, "undoped_seebeck_coefficient_with_scattering_by_density_of_states_microvolt_per_K": {"300 K": -174, "600 K": -215, "900 K": -162}, "undoped_seebeck_coefficient_by_axis_microvolt_per_K": {"a": {"300 K": -229, "600 K": -214, "900 K": -191}, "c": {"300 K": 228, "600 K": null, "900 K": null}}, "undoped_conductivity_over_relaxation_time_1e18_per_ohm_m_s": {"300 K": 0.0029, "600 K": 0.14, "900 K": 0.77}, "undoped_conductivity_over_relaxation_time_by_axis_1e18_per_ohm_m_s": {"a": {"300 K": 0.004, "600 K": 0.19, "900 K": 0.94}, "c": {"300 K": 0.00059, "600 K": 0.047, "900 K": null}}, "undoped_carriers_of_each_sign_per_cm3": {"300 K": 7500000000000000.0, "600 K": 4.7e+17, "900 K": 3.1e+18}, "fermi_level_below_the_valence_band_top_eV": {"300 K": [-0.01, 0.06, 0.22, null], "600 K": [-0.1, 0.02, 0.2, null], "900 K": [-0.14, -0.05, 0.17, null]}, "conductivity_mass_in_electron_masses": {"300 K": [0.22, 0.31, 0.41, null], "600 K": [0.33, 0.36, 0.42, null], "900 K": [0.38, 0.39, 0.43, null]}, "seebeck_mass_in_electron_masses": {"300 K": [0.19, 0.25, 0.48, null], "600 K": [0.31, 0.35, 0.49, null], "900 K": [0.41, 0.43, 0.51, null]}, "highest_power_factor_over_relaxation_time_1e10_W_per_m_K2_s": {"300 K": 3.0, "600 K": 11, "900 K": 23}, "doping_at_that_power_factor_per_cm3": {"300 K": 9e+19, "600 K": 6e+20, "900 K": 6e+20}, "seebeck_coefficient_at_that_power_factor_microvolt_per_K": {"300 K": 71, "600 K": 57, "900 K": 81}, "with_a_coefficient_of_at_least_100_microvolt_per_K": {"highest_power_factor_over_relaxation_time_1e10_W_per_m_K2_s": {"300 K": 2.5, "600 K": 10, "900 K": 22}, "doping_at_that_power_factor_per_cm3": {"300 K": 3e+19, "600 K": 2e+20, "900 K": 4e+20}, "seebeck_coefficient_at_that_power_factor_microvolt_per_K": {"300 K": 100, "600 K": 100, "900 K": 101}}, "gap_of_these_bands_eV": 0.29}, "structure": {"cell": {"a": 3.996, "c": 6.603}, "sites": [["Ge", "4f", "1/3", "2/3", 0.063]], "relaxed_in": "r²SCAN", "starting_structure": "a calculated one from the Materials Project"}, "ground_state": {"method": "r²SCAN", "program": "dft", "energy_above_hull_meV_per_atom": 16, "magnetic_order": "none"}, "notes_on_the_results": {"notes": ["HSE06's levels were calculated at every k-point. A rough fit to them, from r²SCAN's bands, served only to choose the first of those k-points.", "The bands have a gap of 0.29 eV, against next to no gap or overlap in r²SCAN with spin–orbit coupling.", "Within 0.3 eV of their top, the valence bands have maxima at Γ (one valley) and at Γ (one valley, 0.14 eV lower).", "The sums count the calculated bands' states within 1.2 eV of the band edges, with BoltzTraP2's limit on the Fermi function's argument (fd._FD_XMAX) set to 60. For the second set, our script finds the mean squared velocity at each energy in bins of 0.005 meV, on up to eight randomly shifted k-meshes.", "BoltzTraP2 interpolated the bands from 159 k-points that symmetry leaves distinct, and misses further points near the edges by about 3 meV. As a check, the sums were repeated with those further points in the interpolation, and on a coarser mesh of the interpolated bands, each time with other random shifts. That changes the given tables of Seebeck coefficients and conductivities by 10% or less, with a coefficient's size taken as at least 86 μV/K and at most 500. Any that it changes by over 10%, or doesn't give, is null, as is an axis's coefficient wherever its conductivity is. So is any mass or power factor that rests on one, or itself changes by over 10%, or whose best doping isn't settled.", "The undoped crystal's own electrons and holes change the coefficient by 10 μV/K or more up to 10¹⁸ per cm³ at 600 K and up to 10¹⁹ at 900 K, and the second set's often at heavier doping and lower temperature too. Those values, of which some even have their sign reversed, hang on the gap, and on giving electrons and holes the same relaxation time.", "A Seebeck coefficient is also null where the Fermi level would lie over 0.5 eV beyond the gap, which wasn't calculated.", "The highest power factor is sought among the dopings of 10¹⁷ to 10²¹ per cm³ that give the coefficient the carriers' own sign, and leave the Fermi level within 0.5 eV of the gap. At 600 and 900 K it is still rising at one of those limits. At 300, 600 and 900 K its coefficient is under 100 μV/K in size, so the carriers' own conduction of heat would leave a poor thermoelectric.", "The remaining notes are on the crystal's structure and ground state.", "Another structure of this formula, a measured one (COD 9011999) in space group Fd-3m, lies 15 meV per atom below the crystal.", "In r²SCAN, a gap as narrow as this crystal's is often half the real one, or less."]}, "run_times": {"this_property": ["r²SCAN+SOC single point with band energies, 2 runs (4 atoms, 847 k-points): 8 s (bands at 56 k-points) and 8 s (bands at 101 k-points) on 16 vCPUs (AMD EPYC).", "r²SCAN+SOC single point with band energies, 4 runs (4 atoms, 847 k-points): from 11 s (bands at 10 k-points) to 14 s (bands at 18 k-points) on 4 vCPUs (AMD EPYC), summing to 51 s.", "Gaussian-process model of a hybrid's correction to the bands, 4 runs: 1 s each on 4 vCPUs (AMD EPYC), summing to 4 s.", "HSE06+SOC single point with band energies, 5 runs (4 atoms, 108 k-points, light settings): from 33 s (bands at 15 k-points) to 2.2 min (bands at 98 k-points) on 16 vCPUs, summing to 6.6 min.", "BoltzTraP2, band interpolation and Boltzmann transport, 3 runs (4 atoms, 5 bands): from 28 s to 48 s (both of those: 159 irreducible k-points) on 4 vCPUs (Intel Xeon), summing to 1.9 min.", "BoltzTraP2, band interpolation and search for valleys (4 atoms, 5 bands, 159 irreducible k-points): 22 s on 4 vCPUs (Intel Xeon).", "Together these used 2.0 vCPU-hours."]}}